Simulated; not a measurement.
{"formula": "CaIn6Sn2", "space_group": "P-3m1", "property": "Mössbauer parameters", "of": {"nucleus": "119Sn"}, "method": {"name": "r²SCAN", "program": "dft", "known_error": "In our tests its isomer shifts missed 27 measured ones by 0.12 mm/s on average, and its splittings were typically a quarter off, and too large for tin(II)."}, "notes": ["The parameters are for atoms at rest. Velocities are for the γ ray of 23.87 keV. The splitting has the sign of eQVzz, for the excited level's tabulated quadrupole moment Q of −132 mb (Stone, IAEA, INDC(NDS)-0833, 2021).", "The isomer shift is against CaSnO₃ or SnO₂, from the density at the nucleus by a straight line that is fitted to the measured shifts of 27 sites. How well it ranks similar crystals hasn't been tested.", "Spin–orbit coupling is left out, which can move the gradients at and beside In and Sn. In our tests it moved some heavy elements' by next to nothing, and Bi's in Bi₂Se₃ by over half.", "The remaining notes are on the crystal's structure and ground state.", "r²SCAN puts grey tin, the reference for Sn, about 0.1 eV per atom too far below white tin, the metal (against the real difference in Mehl et al., arXiv:2010.07168). So a metal's formation energy can be about 0.1 eV too high for each Sn atom, as our fit to measured intermetallics also finds, with a wide scatter. That changes its energy above the hull only where elemental Sn is a competing phase."], "values": {"sites": {"Sn": {"isomer_shift_mm_per_s": 2.43, "quadrupole_splitting_mm_per_s": 0.37, "Vzz_1e21_V_per_m2": -4.49, "asymmetry": 0, "Vzz_axis": "along c (towards a neighbouring In)"}}}, "structure": {"cell": {"a": 5.378, "c": 9.604}, "sites": [["Ca", "1a", 0, 0, 0], ["In", "2c", 0, 0, 0.3428], ["In", "2d", "1/3", "2/3", 0.173], ["In", "2d", "1/3", "2/3", 0.5075], ["Sn", "2d", "1/3", "2/3", 0.8214]], "relaxed_in": "r²SCAN", "starting_structure": "a calculated one from the Alexandria database"}, "ground_state": {"method": "r²SCAN", "program": "dft", "energy_above_hull_meV_per_atom": 57, "magnetic_order": "none"}, "notes_on_the_results": {"notes": ["By Löwdin's projections, Sn's valence shell holds 1.46 s and 2.60 p electrons, of which the p orbital along the axis of Vzz holds 0.90 electrons, and the two across it 0.85 each on average. These counts move charge from anions to cations, so they compare only between sites with like neighbours, and to about 0.03 electron. In our tests an imbalance of under 0.2 electron followed the gradient poorly. In a few test crystals an s electron was worth about +3.6 mm/s of shift, and a p electron −0.4."]}, "run_times": {"this_property": ["r²SCAN single point with electric field gradients, 2 runs (9 atoms): 11 s (972 k-points) and 15 s (1,944 k-points) on 16 vCPUs (AMD EPYC).", "r²SCAN single point (9 atoms, 405 k-points): 24 s on 4 vCPUs (AMD EPYC).", "Together these used 8.5 vCPU-minutes."]}}